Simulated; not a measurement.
{"formula": "GdGaF6", "space_group": "R-3", "property": "magnetic ordering temperature, exchange couplings and magnons", "method": {"name": "r²SCAN fit to collinear orders' energies, with a classical Monte Carlo", "program": "The DFT code and UppASD 6.0.2", "known_error": "Our tests had too few crystals with such spins to give its error."}, "notes": ["These values belong to the calculated collinear order, which may well not be the real one, and another order would have others.", "The couplings are from the energies of collinear orders, with the relaxed crystal held. 14 runs were made, in cells of up to 32 atoms. The k-meshes have 24 to 49 points.", "The remaining notes are on the crystal's structure and ground state.", "The gap of a halide in r²SCAN is typically 25 to 35% too narrow, by our tests.", "r²SCAN can choose the wrong magnetic order, or give one to a crystal that really has none."], "caution": "The crystal's structure or ground state is in some doubt; see the notes after the results.", "values": {"curie_temperature_K": null}, "structure": {"cell": {"a": 5.411, "c": 14.338}, "sites": [["Gd", "3a", 0, 0, 0], ["Ga", "3b", 0, 0, 0.5], ["F", "18f", 0.0315, 0.4042, 0.2432]], "relaxed_in": "r²SCAN", "starting_structure": "a calculated one, made by putting other elements into a structure from the Materials Project or the Crystallography Open Database and relaxing it with the learned potential PET-OMat"}, "ground_state": {"method": "r²SCAN", "program": "dft", "energy_above_hull_meV_per_atom": 56, "magnetic_order": "ferromagnetic", "kind_of_order_is_decided_in_this_method": false}, "notes_on_the_results": {"notes": ["They are fitted to E = −Σ J e·e over pairs of unit vectors, so a positive J favours parallel spins. There are 4 couplings, out to 9.4 Å, which take in those of longer bonds. The fit misses the energies by 0.00 meV per spin, where those energies span 0.02 meV per spin. The spins are Gd 7.0 μB, by the orders' net moments.", "No coupling reaches 0.01 meV, so its spins are as good as free, and there are no values.", "The remaining notes are on the crystal's structure and ground state.", "The magnetic order is undecided, since the lowest states are too close to rank with confidence.", "The gap depends on the order: in r²SCAN and on the same k-points, another state, with opposed spins and no net moment, has a gap that is 0.06 eV wider."]}, "run_times": {"this_property": ["r²SCAN single point, 10 runs (spin-polarised): from 5 s (16 atoms, 48 k-points) to 20 s (32 atoms, 24 k-points) on 16 vCPUs, summing to 2.0 min.", "r²SCAN single point, 4 runs (16 atoms, spin-polarised): from 13 s (49 k-points) to 28 s (36 k-points) on 4 vCPUs (Intel Xeon), summing to 75 s.", "Together these used 37 vCPU-minutes."]}}